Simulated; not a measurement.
{"formula": "Ag2MnGeS4", "space_group": "I-42m", "property": "magnetic ground state among collinear orders", "method": {"name": "r²SCAN", "program": "dft", "known_error": "On insulators without a U in our tests, it told rightly whether a magnet has a net moment or is an antiferromagnet in 124 of 135, missed measured ordered moments by 0.4 μB on average, and gave an order to 9 of 22 that really have none. Its competing phases and elements may have used any of our builds. Put on one zero, their energies agreed within 0.13 meV per atom in nine of ten, but about one magnetic run in fifty ended in another state."}, "notes": ["The moments are spins alone, and a site's is that within a sphere whose radius is about 0.4 of its atom's shortest bond."], "caution": "Some of these results are doubtful; see the notes after them.", "values": {"magnetic_order": "antiferromagnetic", "kind_of_order_is_decided_in_this_method": true, "net_moment_μB_per_formula_unit": 0.0, "site_moments_μB": {"Mn": [4.21, -4.21]}, "list_of_orders": [{"order": "the ground state's order (spins opposed in half of the Mn–Mn pairs at 5.47 Å and half at 7.05 Å)", "energy_meV_per_magnetic_atom": -10.2}, {"order": "spins opposed in all of the Mn–Mn pairs at 5.47 Å and half at 7.05 Å", "energy_meV_per_magnetic_atom": -4.0}, {"order": "spins opposed in none of the Mn–Mn pairs at 5.47 Å and all at 7.05 Å", "energy_meV_per_magnetic_atom": -0.4}, {"order": "parallel spins", "energy_meV_per_magnetic_atom": 0}]}, "structure": {"cell": {"a": 5.475, "c": 11.79}, "sites": [["Ag", "4d", 0, 0.5, 0.25], ["Mn", "2a", 0, 0, 0], ["Ge", "2b", 0, 0, 0.5], ["S", "8i", 0.2346, 0.2346, 0.3892]], "relaxed_in": "r²SCAN", "starting_structure": "a calculated one from the Alexandria database"}, "ground_state": {"method": "r²SCAN", "program": "dft", "energy_above_hull_meV_per_atom": 22}, "notes_on_the_results": {"notes": ["By their coarse meshes of k-points, the list's energies can be several meV off.", "The crystal lies 22 meV per atom above another structure of this formula, one built by analogy with a form of Li₂MnGeS₄, in space group Pna2_1.", "Spins are opposed in half of the Mn–Mn pairs at 5.47 Å and in half at 7.05 Å. The spins form alternating (101) layers, 5.0 Å apart.", "This is the lowest state found from four collinear starts. The list's distances and energies, per Mn, are from rougher runs with fewer k-points, on the structure relaxed from parallel spins. With the full k-points, and relaxed only where that promised a gain, this state lies 9.9 meV per Mn below parallel spins. Relaxing this order promised next to no gain, so its structure is the one to which the parallel start relaxed.", "Without a U, the gap in r²SCAN of a compound with moments on an open d shell can be several times too narrow."]}}